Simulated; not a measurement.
{"formula": "Cu2HgIn2S5", "space_group": "Cm", "property": "point defect", "of": {"defect": "In on Cu's site", "site": ["Cu", "2a", 0, 0, 0]}, "method": {"name": "r²SCAN supercell at one k-point, searched from several starting structures in PBEsol, corrected for its size, and set against HSE06's band edges", "program": "VASP 6.6.1, with our DFT code for the band edges and the permittivity, and pydefect 0.10.1 for the correction", "known_error": "This sort of defect wasn't checked systematically, but donors' levels deeper than 0.1 eV were 0.4 eV from measured ones on average, and anion vacancies' 0.6 eV; formation energies were 0.5 eV off for Schottky and Frenkel pairs, nearly all in halides, and a like calculation of neutral oxygen vacancies was 0.8 eV off; those tests had no host whose gap r²SCAN closes."}, "notes": ["The remaining notes are on the crystal's structure and ground state.", "r²SCAN puts Cu's and Ag's filled d levels too high, so such a compound's gap is typically 0.6 to 1.1 eV too narrow, and can close."], "caution": "Some of these results are doubtful; see the notes after them.", "values": {"host_band_gap_eV": 0.74, "stable_charges": [2, 1, 0], "further_charges_may_be_stable": true, "transition_levels": [{"charges": "+2/+1", "above_valence_band_eV": 0.72, "below_conduction_band_eV": 0.02, "kind": "shallow donor"}, {"charges": "+1/0", "above_valence_band_eV": 0.74, "below_conduction_band_eV": 0.01, "kind": "shallow donor"}], "formation_energy_with_fermi_level_at_valence_band_top_eV": {"+2": -0.28, "+1": 0.45, "0": 1.18}, "formation_energy_with_fermi_level_in_mid_gap_eV": 0.47, "growth_for_these_energies": {"favours_the_defect": "most", "chemical_potentials_from_elements_at_0_K_eV": {"In": -1.29, "Cu": -0.31}, "in_equilibrium_with": ["the phases into which the crystal would decompose, in its place", "elemental Hg", "solid HgS from the Materials Project", "solid CuInS₂ from the Materials Project", "solid HgIn₂S₄ from the Materials Project"]}, "opposite_growth": {"chemical_potentials_from_elements_at_0_K_eV": {"In": -1.44, "Cu": -0.17}, "in_equilibrium_with": ["the phases into which the crystal would decompose, in its place", "solid CuInS₂ from the Materials Project", "solid Cu₂InS₃ from Alexandria"], "adds_to_formation_energy_eV": 0.29}}, "structure": {"cell": {"a": 20.693, "b": 3.966, "c": 5.594, "beta": 105.4}, "sites": [["Cu", "2a", 0, 0, 0], ["Cu", "2a", 0.1904, 0, 0.1943], ["Hg", "2a", 0.4031, 0, 0.4162], ["In", "2a", 0.5949, 0, 0.6054], ["In", "2a", 0.7924, 0, 0.8068], ["S", "2a", 0.0946, 0, 0.3321], ["S", "2a", 0.2857, 0, 0.526], ["S", "2a", 0.4997, 0, 0.7936], ["S", "2a", 0.6939, 0, 0.9818], ["S", "2a", 0.9012, 0, 0.1216]], "relaxed_in": "r²SCAN", "starting_structure": "a calculated one, made by putting other elements into a structure from the Materials Project or the Crystallography Open Database and relaxing it with the learned potential PET-OMat"}, "ground_state": {"method": "r²SCAN", "program": "our DFT code", "energy_above_hull_meV_per_atom": 13, "magnetic_order": "none"}, "notes_on_the_results": {"notes": ["Charges from +2 to 0 were calculated, in a supercell of 50 atoms whose images lie 9.7 Å apart. There, at one mean-value k-point, away from Γ, VASP relaxed twelve defect structures with PBEsol, and then, with r²SCAN, the best at each charge that the defect held. A relaxation stops, often at its first step in the second functional, once it is predicted to gain under 4 meV more in the first or 8 meV in the second, and that gain is counted. One that runs out of steps may have up to 50 meV left. The size correction (after Kumagai and Oba) uses a static permittivity of 13.9 to 15.8 by axis, from our DFT code's perturbation theory with r²SCAN. That functional gives this crystal next to no gap, so the permittivity is a rough one, from a coarse k-mesh that avoids the points of high symmetry. Of two sites it is on the one that is lowest at a charge of +2, by 0.46 eV in PBEsol. Its other charges were started only there, and on another site its levels may differ.", "Aligned by the mean electrostatic potential, HSE06's valence-band top lies 0.61 eV below r²SCAN's, and its conduction-band bottom 0.13 eV above r²SCAN's, whose gap is 0.00 eV with the supercell's settings. Since its bands meet or nearly do, r²SCAN's edges needn't be the same states as HSE06's, so whatever rests on them is rough. Spin–orbit coupling is left out, and may narrow that gap by up to a few tenths of an eV. Unless it is said below, a deep level stays put while those edges move, so its depth changes by that edge's shift.", "The level (+2/+1) is shallow: no deeper state of its electron was found by a search that began in PBEsol, and a hydrogen-like model with a calculated band mass of 0.094 free-electron masses binds it by roughly 0.023 eV. The level (+1/0) is shallow: no deeper state of its electron was found by a search that began in PBEsol, and a hydrogen-like model with a calculated band mass of 0.094 free-electron masses binds it by under 0.01 eV.", "At a charge of +2, it has 4 S at 2.48 to 2.52 Å, where Cu had 4 S at 2.29 to 2.32 Å.", "These energies put the crystal 13 meV per atom above its competing phases of other formulas, which is within the functional's error, so it is taken as level with them, which narrows the chemical potentials' range or fixes them.", "No run was made at a negative charge, since the search stops where PBEsol shows no level of the defect's own for more electrons, so such a state isn't ruled out.", "With the Fermi level less than 0.14 eV above the valence-band top its energy is below zero, so it would form until it had pushed the Fermi level back.", "With so narrow a gap in r²SCAN the bands are far from parabolic, so the band mass is rough, and so is a shallow level's depth. Only the nearest neighbours are listed, so longer bonds may be left out."]}, "run_times": {"this_property": ["Our DFT code, r²SCAN single point (10 atoms, 40 k-points): 10 s on 4 vCPUs (AMD EPYC).", "Our DFT code, HSE06 single point with band energies, 2 runs (10 atoms, 100 k-points): 4.4 min (bands at 1 k-point) and 7.2 min (bands at 5 k-points) on 16 vCPUs (AMD EPYC).", "Our DFT code, HSE06 single point (10 atoms, 100 k-points): 3.1 min on 16 vCPUs (AMD EPYC).", "Our DFT code, r²SCAN single point with band energies (10 atoms, 100 k-points, bands at 4 k-points): 22 s on 4 vCPUs (AMD EPYC).", "Our DFT code, r²SCAN DFPT permittivity and Born charges with their ground state (10 atoms, 48 k-points): 2.5 min on 16 vCPUs (AMD EPYC).", "Our DFT code, r²SCAN DFPT Γ-point phonons with their ground state (10 atoms, 48 k-points): 17 min on 16 vCPUs (AMD EPYC).", "pydefect, finite-size charge corrections, 9 runs: 2 to 3 s each on 4 vCPUs (AMD EPYC), summing to 22 s.", "Its runs, timed or not, include those on the perfect crystal, and any on an element, but not those behind its hull of competing phases."]}}